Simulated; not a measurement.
{"formula": "Hf2ON2", "space_group": "P2_1/m", "property": "band gap", "method": {"name": "HSE06, without phonons or spin–orbit coupling, but for the values that name the coupling", "program": "dft", "known_error": "In our tests on 150 semiconductors to which it gave 1 to 4 eV, HSE06 missed the measured gap by 0.3 eV on average, and was up to about 1 eV too narrow in ionic ones."}, "notes": ["HSE06's band edges were sought on its k-mesh, at points where the ground state's bands lie at or near their edges, and where its own levels pointed to a narrower gap. So a place that symmetry doesn't fix is usually taken from those bands, and is only rough.", "The change that spin–orbit coupling makes to the gap is from HSE06 made self-consistent with it.", "Coordinates of k are in the reciprocal axes of the conventional cell."], "structure": {"cell": {"a": 4.255, "b": 3.427, "c": 8.664, "beta": 100.37}, "sites": [["Hf", "2e", 0.122, 0.25, 0.1706], ["Hf", "2e", 0.2896, 0.25, 0.6067], ["O", "2e", 0.8151, 0.25, 0.9378], ["N", "2e", 0.6679, 0.25, 0.2508], ["N", "2e", 0.7846, 0.25, 0.5963]], "relaxed_in": "r²SCAN", "starting_structure": "a calculated one from the Materials Project"}, "values": {"band_gap_eV": 2.28, "gap_type": "indirect", "valence_top_at": "Γ", "conduction_bottom_at": "near k = (0, 0.38, 0)", "least_direct_gap_eV": 2.83, "least_direct_gap_at": "near k = (0, 0.31, 0)", "band_gap_with_spin_orbit_eV": 2.26, "least_direct_gap_with_spin_orbit_eV": 2.81}, "ground_state": {"method": "r²SCAN", "program": "dft", "energy_above_hull_meV_per_atom": 105, "band_gap_eV": 1.58, "band_gap_with_spin_orbit_eV": 1.58, "magnetic_order": "none"}, "notes_on_the_results": {"notes": ["The remaining notes are on the crystal's structure and ground state.", "The crystal lies 105 meV per atom above another structure of this formula, one from the Materials Project in space group P1."]}, "run_times": {"this_property": ["HSE06 single point with band energies, 2 runs (10 atoms): 11 s (32 k-points, bands at 2 k-points) and 16 s (80 k-points, bands at 6 k-points) on 16 vCPUs.", "HSE06+SOC single point with band energies (10 atoms, 32 k-points, bands at 2 k-points): 1.8 min on 16 vCPUs (Intel Xeon).", "Together these used 35 vCPU-minutes."]}}